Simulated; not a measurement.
{"formula": "Sr2YBiO6", "space_group": "R-3", "property": "orbital make-up of the electronic states", "method": {"name": "r²SCAN, with Löwdin's projections of the states", "program": "our DFT code", "known_error": "In our tests on 61 crystals, our DFT code and VASP agreed within 0.05 eV on a centre and 1 point on a share nine times in ten, but another choice of orbitals often changes a share by 10 to 60% of itself, and typically moves a centre by 0.1 eV, or by 0.3 for an early metal's d and 0.7 for a metal's p."}, "notes": ["Our DFT code projects the states on free atoms' orbitals, made orthogonal by Löwdin's method, and our own script averages over energy, so counts and shares are approximate.", "A shell's centre is the mean energy of the middle 80% of its filled states, over all its element's atoms, and its marks are the means around their 10% and 90% points. Its count includes its share of the bonds, so a formally empty shell has one too.", "What a shell has below the lowest energy that is counted, as in the 2s bands of N, O and F, is left out, so its count can be short.", "Energies are from the valence-band top, and states are counted down to −12 eV, or −17 for Bi 6s. A shell may have gaps between its marks, so its centre is a mean and needn't be a level. Weight in a distant band can pull a mark far out, and the centre too.", "The shares of the highest filled and the lowest empty state are means over any states that are degenerate with them. Those within 0.3 eV can differ, since a flatter band nearby can outweigh that state.", "The rest of the states lies in shells that aren't named, such as most elements' outer s, or in no orbital, as between the atoms. Most metals' empty p shells aren't projected on, so their neighbours' counts and shares take in part of that weight.", "The empty d shell of Sr is projected on for the shares, and not for the counts.", "The d shells of Sr and Y are wide enough to take in part of the neighbours' states, so their weight in the filled states can be too high.", "These states are calculated without spin–orbit coupling, which would split Bi 6p.", "The remaining notes are on the crystal's structure and ground state.", "The gap in r²SCAN is typically 20 to 30% too narrow, by our tests."], "values": {"filled_shells": {"Y 4d": {"electrons_per_atom": 1.3, "centre_eV": -1.95, "lower_mark_eV": -3.6, "upper_mark_eV": -0.9}, "Bi 6s": {"electrons_per_atom": 0.9, "centre_eV": -8.0, "lower_mark_eV": -8.8, "upper_mark_eV": -7.9}, "Bi 6p": {"electrons_per_atom": 1.1, "centre_eV": -3.44, "lower_mark_eV": -3.8, "upper_mark_eV": -2.8}, "O 2p": {"electrons_per_atom": 5.1, "centre_eV": -1.29, "lower_mark_eV": -3.4, "upper_mark_eV": -0.3}}, "shares_within_0.3_eV_of_the_valence_band_top_percent": {"O 2p": 95, "Sr 4d": 2, "Y 4d": 1, "the rest": 2}, "shares_within_0.3_eV_of_the_conduction_band_bottom_percent": {"O 2p": 44, "Bi 6s": 31, "Y 4d": 12, "Sr 4d": 1, "the rest": 11}, "shares_of_the_highest_filled_state_percent": {"O 2p": 97, "Sr 4d": 1, "the rest": 2}, "shares_of_the_lowest_empty_state_percent": {"O 2p": 41, "Bi 6s": 32, "Y 4d": 17, "Sr 4d": 2, "the rest": 8}}, "structure": {"cell": {"a": 5.992, "c": 14.419}, "sites": [["Sr", "6c", 0, 0, 0.2566], ["Y", "3a", 0, 0, 0], ["Bi", "3b", 0, 0, 0.5], ["O", "18f", 0.0164, 0.426, 0.2501]], "relaxed_in": "r²SCAN", "starting_structure": "a calculated one from the Open Quantum Materials Database"}, "ground_state": {"method": "r²SCAN", "program": "our DFT code", "energy_above_hull_meV_per_atom": 16, "magnetic_order": "none"}, "notes_on_the_results": {"notes": ["The remaining notes are on the crystal's structure and ground state.", "The crystal lies 16 meV per atom above another structure of this formula, one built by analogy with a form of Sr₂DyBiO₆, in space group P2_1/c."]}, "run_times": {"this_property": ["Our DFT code, r²SCAN single point with density of states, 2 runs (10 atoms, 5×5×5 k-mesh, 12×12×12 k-mesh for the density of states): 13 to 17 s each on 16 vCPUs (AMD EPYC).", "Of these, the runs added for the analysis of the shells (methods run: r²SCAN) used 3.5 vCPU-minutes.", "Of these, the runs added for the analysis of the band edges (methods run: r²SCAN) used 4.5 vCPU-minutes.", "A calculation may also rest on runs that weren't added for it."]}}